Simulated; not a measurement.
{"formula": "SrIn2O4", "space_group": "Fd-3m", "property": "refractive index and optical absorption", "method": {"name": "r²SCAN by independent particles, moved to HSE06's gap, without excitons, local fields, phonons or spin–orbit coupling", "program": "dft", "known_error": "In our tests on 54 crystals with direct gaps over 1.2 eV, it missed the refractive index measured below the gap by 3% on average, while Abbe numbers were about a quarter too high, and absorption near the edge was often only half the measured."}, "notes": ["The onsets share the error of HSE06's gap. In our tests on 31 oxides and halides of Zn, Cd, Ga, In, Ge, Sn or Sb, HSE06's gap was nearly always narrower than the measured one, by 0.55 eV on average.", "The remaining notes are on the crystal's structure and ground state.", "The gap of an oxide of Zn, Cd, In or tetravalent Sn in r²SCAN is often half the real one."], "structure": {"origin_choice": 2, "cell": {"a": 9.471}, "sites": [["Sr", "8a", 0.125, 0.125, 0.125], ["In", "16d", 0.5, 0.5, 0.5], ["O", "32e", 0.2681, 0.2681, 0.2681]], "relaxed_in": "r²SCAN", "starting_structure": "a calculated one from the Alexandria database"}, "values": {"refractive_index_at_long_wavelengths": 1.9, "electronic_permittivity": 3.6, "refractive_index_at_589_nm": 1.94, "abbe_number": 27, "onset_of_direct_absorption_at_1_per_μm_eV": 3.94, "onset_above_band_gap_eV": 0.63, "onset_of_direct_absorption_at_10_per_μm_eV": 4.53, "direct_absorption_at_589_nm_per_μm": 0, "efficiency_of_an_ideal_solar_cell_0.5_μm_thick_by_direct_absorption_percent": 0.2}, "ground_state": {"method": "r²SCAN", "program": "dft", "energy_above_hull_meV_per_atom": 60, "magnetic_order": "none"}, "notes_on_the_results": {"notes": ["Every transition is moved up by 0.90 eV, which makes the least direct gap 3.31 eV, as in HSE06. That is also its band gap, to within 0.02 eV.", "The transition across r²SCAN's least direct gap, at Γ, is forbidden or nearly so: its Kane energy 2|p|²/m is under 0.01 eV. The first transition at that point whose mean Kane energy is 1 eV or more lies 0.63 eV higher.", "Direct absorption that is under 1 per μm, but can still matter in a thick piece, begins at the least direct gap of 3.31 eV.", "Up to 10 eV, the mean ε₂, smoothed, has peaks of 1.9 at 5.7 eV, 4.2 at 8.0 eV and 5.1 at 9.0 eV.", "The remaining notes are on the crystal's structure and ground state.", "The crystal lies 60 meV per atom above another structure of this formula, a measured one (COD 2002261) in space group Pnma."]}, "run_times": {"this_property": ["HSE06 single point (14 atoms, 4×4×4 k-mesh): 14 s on 16 vCPUs (AMD EPYC).", "r²SCAN single point with independent-particle optics, 2 runs (14 atoms, 5×5×5 k-mesh): 8 s (1 k-point for the optics, 31 empty bands) and 1.8 min (55 empty bands) on 4 vCPUs (AMD EPYC).", "Together these used 11 vCPU-minutes."]}}